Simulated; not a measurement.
{"formula": "PdSe2O5", "space_group": "C2/c", "property": "point defect", "of": {"defect": "interstitial Li"}, "method": {"name": "HSE06 supercell at one k-point, with the atoms held where r²SCAN+rVV10 left them after a search in PBEsol, and corrected for its size", "program": "VASP 6.6.1, with our DFT code for the band gap and the permittivities, and pydefect 0.10.1 for the correction", "known_error": "This sort of defect wasn't checked systematically, but donors' levels deeper than 0.1 eV were 0.3 eV from measured ones on average, and anion vacancies' 0.5 eV."}, "notes": ["Charges from +1 to −1 were calculated, in a supercell of 80 atoms whose images lie 10.4 Å apart. There, at one mean-value k-point, away from Γ, VASP relaxed seven defect structures with PBEsol, and then, with r²SCAN+rVV10, the best at each charge that the defect held. A relaxation stops, often at its first step in the second functional, once it is predicted to gain under 4 meV more in the first or 8 meV in the second, and that gain is counted. One that runs out of steps may have up to 50 meV left. The size correction (after Kumagai and Oba) uses a static permittivity of 5.7 to 8.3 by axis.", "Only its likeliest places were calculated, so a lower one may have been missed. Only the nearest neighbours are listed, so longer bonds may be left out.", "In such a compound of Pd, HSE06's gap may be too wide as well as too narrow, and the levels' depths err with it.", "The remaining notes are on the crystal's structure and ground state.", "In our tests on compounds of Rh, Ir, Pd, Pt or Au with oxygen or a halogen, the gap in r²SCAN+rVV10 was typically 30 to 50% narrower than HSE06's, which may itself be too wide."], "values": {"host_band_gap_eV": 2.85, "stable_charges": [1, 0], "further_charges_may_be_stable": true, "transition_levels": [{"charges": "+1/0", "above_valence_band_eV": 2.01, "below_conduction_band_eV": 0.84}]}, "structure": {"cell": {"a": 12.172, "b": 5.598, "c": 7.065, "beta": 107.59}, "sites": [["Pd", "4a", 0, 0, 0], ["Se", "8f", 0.1397, 0.4115, 0.3208], ["O", "4e", 0, 0.5509, 0.25], ["O", "8f", 0.1296, 0.2299, 0.1266], ["O", "8f", 0.1292, 0.2314, 0.5076]], "relaxed_in": "r²SCAN+rVV10", "starting_structure": "a measured one from the Crystallography Open Database"}, "ground_state": {"method": "r²SCAN+rVV10", "program": "our DFT code", "energy_above_hull_meV_per_atom": 0, "magnetic_order": "none"}, "notes_on_the_results": {"notes": ["VASP then ran HSE06 on two of the defect's structures and on the perfect cell, with the atoms held. Those are the states that were stable in r²SCAN or might become so, and the hybrid hasn't tested any other charge. The valence-band top is the perfect cell's highest level, moved by r²SCAN's step from its k-point to the true top, and the gap of 2.9 eV is HSE06's by our DFT code.", "As the Fermi level rises through the gap, the defect's charge goes from +1 to 0. (+1/0) lies 2.01 eV above the valence-band top and 0.84 eV below the conduction-band bottom. No negative state was found to be stable in the gap (but no starting structure put a second electron into the first one's distortion).", "Counting from the valence-band top, the study from r²SCAN+rVV10's energies, in the same gap, has (+1/0) at 1.94 eV. That study's energy at a charge of 0 isn't plain r²SCAN's, whose self-interaction tends to spread a carrier. The trapped electron's energy is taken from its orbital, as calculated in the same structure without that carrier.", "At a charge of +1, it has 5 O at 2.12 to 2.45 Å. At a charge of 0, with one unpaired electron and 79% of the atoms' spin on one Pd, it has 4 O at 2.06 to 2.44 Å.", "With self-interaction taken out, the study in r²SCAN traps an electron 0.92 eV from the conduction-band bottom, at a charge of 0. Methods can differ by half an eV or more on such a carrier, even on one structure."]}, "run_times": {"this_property": ["Our DFT code, r²SCAN single point, 2 runs (16 atoms): 14 s (48 k-points) and 14 s (200 k-points) on 4 vCPUs.", "Our DFT code, r²SCAN single point with band energies (16 atoms, 48 k-points, bands at 88 k-points): 10 s on 16 vCPUs (AMD EPYC).", "Our DFT code, r²SCAN single point with band energies, 2 runs (16 atoms): 13 s (48 k-points, bands at 26 k-points) and 14 s (108 k-points, bands at 4 k-points) on 4 vCPUs.", "Our DFT code, HSE06 single point with band energies (16 atoms, 75 k-points, bands at 2 k-points): 1.8 min on 16 vCPUs (AMD EPYC).", "Our DFT code, r²SCAN DFPT Γ-point phonons, permittivity and Born charges with their ground state (16 atoms, 120 k-points, further k-points of its own for the field's response): 1.9 min on 16 vCPUs (AMD EPYC).", "pydefect, finite-size charge corrections, 16 runs: 2 to 4 s each on 4 vCPUs (AMD EPYC), summing to 47 s.", "Its runs, timed or not, include those on the perfect crystal, and the semilocal search for the defect's structures."]}}